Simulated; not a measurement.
{"material": "amorphous Si₆₀La₂₆Al₁₄ oxide", "family": "silicate glasses and oxynitrides", "design": {"base": "Si", "second": "La", "second_percent": 26, "third": "Al", "third_percent": 14, "fourth": null, "fourth_percent": 0, "nitrogen": 0}, "nominal_atomic_percent": {"Al": 5.0, "La": 9.29, "O": 64.29, "Si": 21.43}, "method": "One cell of this glass, which learned potentials quenched from the melt and DFT then relaxed. One cell's values scatter about the glass's. Springs kept the hot anions from pairing. So fast a quench leaves more disorder than a real glass has, and the composition may really crystallise or unmix. VASP then calculated the cells in r²SCAN+rVV10 at one k-point, without spin. A learned potential proposes how the ions follow a strain or a field, and directions in which it slides are pinned. That can leave one cell's modulus a fifth too high. The moduli are Voigt's averages, an upper bound. Neighbours are counted within 1.32 times the cation's usual distance to its three nearest anions, and their means are over the cations. The mean bond length averages each kind of bond's median. The formation energy is from the elements' crystals and molecules, with no correction. The electrons' responses are plain r²SCAN's. The spectrum is of independent electrons on a finer mesh, with the empty bands raised by HSE06's shift. Tauc's line is fitted where α is 30,000 to 200,000 per cm, and no gap is given where it ends well below the cells' lowest transitions. The index is at 633 nm, from ε∞ in a finite field, with that spectrum's dispersion.", "check_against_measurements": {"summary": "Against measurements on dense films and bulk glasses of oxides and oxynitrides, this method's mean error, and its root-mean-square error in a change, were: density 1% low and 5% (45 cases); Young's modulus 18% low and 21% (29 cases); index 1% high and 3% (34 cases); dielectric constant κ 3% low and 37% (76 cases); Tauc gap 13% low and 23% (31 cases, and 1 with no value). Over amorphous materials of all sorts, they were 1% high and 2% for 50 bond lengths, and 1% high and 13% for 53 coordination numbers. No formation energy or thermal conductivity was compared.", "properties": {"density": {"bar": "met", "least_change_taken_as_resolved": "12%"}, "Young's modulus": {"bar": "missed, with an error in a change of 21% (23% among films), against a bar of 11% and 64% for predicting no change", "least_change_taken_as_resolved": "26%"}, "refractive index": {"bar": "missed, with an error in a change of 4.1% among films, against a bar of 3.5% and 19% for predicting no change", "least_change_taken_as_resolved": "7%"}, "dielectric constant κ": {"bar": "missed, with an error in a change of 37% (45% among films), against a bar of 15% and 90% for predicting no change", "least_change_taken_as_resolved": "57%"}, "Tauc gap": {"bar": "missed, with an error in a change of 23%, against a bar of 9% and 39% for predicting no change", "least_change_taken_as_resolved": "26%"}, "mean bond length": {"bar": "missed, with an error in a change of 2.7% among films, against a bar of 2% and 22% for predicting no change", "least_change_taken_as_resolved": "4%"}, "mean coordination number": {"bar": "missed, with an error in a change of 13% (15% among films), against a bar of 10% and 69% for predicting no change", "least_change_taken_as_resolved": "17%"}}}, "atoms_in_the_cell": {"Al": 5, "La": 9, "O": 63, "Si": 21}, "density_g_per_cm3": 3.733, "youngs_modulus_gpa": 78.162, "mean_coordination": 4.857, "mean_bond_length_angstrom": 1.975, "formation_energy_ev_per_atom": -3.237, "bulk_modulus_gpa": 50.336, "shear_modulus_gpa": 31.487, "failures": [], "structure_from_the_learned_potential": {"cubic_cell_side_angstrom": 11.017, "positions_angstrom": {"Al": [[1.862, 4.961, 9.405], [5.275, 0.598, 6.465], [1.072, 4.519, 5.803], [1.449, 9.101, 5.338], [7.62, 8.712, 4.587]], "La": [[8.729, 5.562, 4.024], [5.764, 6.985, 1.203], [2.575, 6.628, 3.301], [0.957, 8.195, 10.63], [0.48, 0.682, 8.831], [4.16, 3.478, 4.621], [8.133, 2.235, 1.005], [8.39, 2.988, 8.554], [7.259, 6.773, 8.164]], "O": [[2.095, 4.754, 4.395], [3.44, 2.601, 1.591], [8.571, 2.033, 5.293], [9.768, 7.589, 8.002], [1.967, 10.699, 4.92], [9.219, 8.206, 4.019], [6.985, 1.56, 3.097], [5.153, 0.055, 2.206], [7.469, 6.745, 10.511], [1.349, 1.779, 0.187], [10.686, 10.232, 10.637], [10.419, 3.945, 5.465], [8.658, 3.418, 3.079], [0.43, 6.12, 9.386], [2.769, 6.027, 8.37], [0.092, 4.006, 0.965], [4.231, 5.147, 1.959], [9.344, 10.24, 7.835], [7.618, 5.655, 1.786], [4.674, 7.759, 7.853], [3.81, 3.684, 8.734], [2.538, 1.343, 8.325], [5.192, 3.755, 10.941], [6.516, 3.648, 4.645], [4.402, 10.2, 6.913], [8.147, 9.544, 0.273], [10.175, 2.003, 7.286], [7.08, 9.477, 8.877], [1.671, 1.053, 2.711], [1.347, 6.474, 1.235], [10.715, 5.689, 3.021], [6.931, 6.145, 5.974], [0.854, 3.523, 9.338], [0.477, 5.868, 6.765], [3.225, 7.989, 10.16], [8.345, 4.21, 10.669], [9.194, 5.164, 8.075], [7.038, 10.084, 3.796], [7.67, 8.93, 6.37], [6.773, 7.292, 3.733], [7.206, 0.813, 10.238], [0.267, 1.673, 4.861], [9.987, 2.161, 10.293], [9.338, 0.483, 1.566], [6.427, 4.287, 8.513], [4.59, 5.806, 4.583], [10.665, 10.512, 3.692], [2.778, 8.201, 5.961], [9.864, 6.261, 0.546], [0.735, 9.306, 8.478], [4.531, 2.173, 6.767], [2.684, 4.596, 10.917], [5.552, 9.732, 0.012], [10.909, 9.06, 6.064], [4.968, 6.023, 9.707], [5.274, 8.214, 5.416], [4.102, 8.609, 1.875], [3.12, 10.958, 0.748], [2.291, 3.445, 6.601], [5.185, 0.82, 4.723], [0.926, 8.299, 3.789], [10.3, 8.919, 1.715], [6.943, 0.452, 7.108]], "Si": [[0.903, 0.468, 4.025], [5.119, 4.369, 9.415], [10.119, 2.378, 5.714], [0.298, 2.978, 10.756], [3.795, 7.03, 9.034], [8.356, 5.67, 0.332], [7.726, 10.114, 7.481], [5.819, 6.737, 4.967], [4.426, 10.036, 1.199], [4.204, 8.674, 6.549], [2.423, 1.323, 1.316], [10.458, 9.021, 7.571], [3.216, 2.594, 7.646], [3.829, 4.039, 0.848], [10.495, 8.937, 3.345], [6.066, 0.266, 3.506], [6.99, 10.247, 10.362], [10.535, 6.082, 8.027], [9.598, 10.144, 0.801], [7.657, 2.675, 4.103], [0.022, 5.579, 1.468]]}}, "structure_relaxed_by_dft": {"cubic_cell_side_angstrom": 10.989, "positions_angstrom": {"Al": [[1.923, 4.876, 9.365], [5.266, 0.641, 6.469], [1.055, 4.525, 5.809], [1.387, 9.065, 5.392], [7.621, 8.711, 4.555]], "La": [[8.732, 5.568, 4.028], [5.74, 6.904, 1.247], [2.519, 6.618, 3.284], [0.933, 8.132, 10.52], [0.542, 0.681, 8.755], [4.158, 3.532, 4.567], [8.155, 2.239, 0.993], [8.367, 2.954, 8.502], [7.23, 6.77, 8.161]], "O": [[2.091, 4.736, 4.407], [3.427, 2.509, 1.602], [8.489, 2.077, 5.288], [9.768, 7.572, 8.124], [1.789, 10.725, 5.089], [9.184, 8.149, 3.941], [6.918, 1.602, 3.056], [5.115, 10.987, 2.225], [7.434, 6.737, 10.509], [1.32, 1.718, 0.214], [10.695, 10.184, 10.537], [10.355, 3.988, 5.471], [8.67, 3.408, 3.06], [0.436, 5.985, 9.379], [2.751, 6.038, 8.355], [0.088, 3.985, 0.934], [4.205, 5.026, 2.038], [9.338, 10.22, 7.8], [7.62, 5.62, 1.799], [4.683, 7.754, 7.836], [3.763, 3.72, 8.725], [2.623, 1.316, 8.321], [5.182, 3.729, 10.934], [6.504, 3.732, 4.565], [4.395, 10.219, 6.939], [8.166, 9.541, 0.267], [10.172, 1.973, 7.21], [7.075, 9.455, 8.851], [1.686, 0.896, 2.722], [1.364, 6.462, 1.195], [10.736, 5.678, 3.005], [6.903, 6.174, 5.959], [0.917, 3.433, 9.294], [0.464, 5.893, 6.747], [3.214, 8.01, 10.126], [8.322, 4.203, 10.628], [9.146, 5.149, 8.027], [7.083, 10.116, 3.789], [7.669, 8.917, 6.341], [6.737, 7.306, 3.708], [7.164, 0.818, 10.233], [0.183, 1.777, 4.683], [9.958, 2.149, 10.216], [9.411, 0.512, 1.529], [6.399, 4.26, 8.496], [4.547, 5.86, 4.578], [10.545, 10.48, 3.735], [2.762, 8.219, 5.98], [9.845, 6.256, 0.537], [0.788, 9.308, 8.343], [4.542, 2.233, 6.742], [2.677, 4.54, 10.923], [5.563, 9.658, 0.033], [10.78, 8.851, 6.017], [4.946, 6.014, 9.702], [5.256, 8.26, 5.398], [4.093, 8.522, 1.89], [3.109, 10.857, 0.724], [2.232, 3.433, 6.623], [5.175, 0.821, 4.725], [0.946, 8.333, 3.774], [10.335, 8.921, 1.682], [6.938, 0.48, 7.106]], "Si": [[0.824, 0.465, 4.035], [5.103, 4.363, 9.414], [10.059, 2.408, 5.656], [0.309, 2.937, 10.711], [3.79, 7.034, 9.013], [8.339, 5.657, 0.332], [7.716, 10.099, 7.455], [5.789, 6.776, 4.956], [4.414, 9.95, 1.198], [4.194, 8.697, 6.553], [2.403, 1.233, 1.323], [10.418, 8.975, 7.545], [3.216, 2.604, 7.626], [3.811, 3.959, 0.881], [10.466, 8.916, 3.317], [6.048, 0.277, 3.497], [6.98, 10.212, 10.344], [10.506, 6.041, 8.032], [9.63, 10.136, 0.758], [7.617, 2.706, 4.057], [0.041, 5.559, 1.44]]}}, "run_times": ["melt and quench on the learned potential PET-MAD-S 1.6 (with VASP's single points, to correct its pressure), 6 runs (98 atoms): 7,410 to 9,268 s each on 4 vCPUs (AMD EPYC).", "r²SCAN+rVV10 relaxation in VASP, 6 runs (98 atoms): 328 to 993 s each on 16 vCPUs (AMD EPYC, Intel Xeon).", "r²SCAN response to a field in VASP, 4 runs (98 atoms): 1,508 to 2,948 s each on 16 vCPUs (AMD EPYC).", "r²SCAN+rVV10 force constants in VASP, 4 runs (98 atoms): 597 to 843 s each on 16 vCPUs (AMD EPYC).", "r²SCAN+rVV10 elastic constants in VASP, 6 runs (98 atoms): 956 to 1,420 s each on 16 vCPUs (AMD EPYC, Intel Xeon).", "HSE06 levels in VASP, 4 runs (98 atoms): 192 to 296 s each on 16 vCPUs (AMD EPYC).", "r²SCAN optical spectrum in VASP, 4 runs (98 atoms): 544 to 1,202 s each on 16 vCPUs (AMD EPYC, Intel Xeon)."]}